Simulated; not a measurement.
{"formula": "CsAg2MnCl6", "space_group": "P-1", "property": "relaxed structure and formation energy", "method": {"name": "r²SCAN+U+rVV10 (U = 1.7 eV on Mn)", "program": "dft", "known_error": "On oxides and halides with a U in our tests, it missed measured formation enthalpies by 0.03 eV per atom and volumes by 2% on average. Its competing phases and elements may have used any of our builds. Put on one zero, their energies agreed within 0.13 meV per atom in nine of ten, but about one magnetic run in fifty ended in another state."}, "notes": ["A learned potential took the relaxation's first steps, and DFT finished it. No distortion of lower symmetry was looked for, except any that an order of spins or orbitals brings, so the crystal may be unstable against one.", "The hull is built from a list of measured and predicted phases of these elements, in the same method. Most of those were relaxed by a learned potential and then loosely by DFT, which in a few left the potential's cell as it was.", "The energies of the metals with a U, and of O₂, F₂ and Cl₂, each have a shift that is fitted to measured formation enthalpies.", "A label such as Cl1 counts that element's sites, in the structure's order.", "The formation energy is relative to bcc Cs, fcc Ag, Mn's fitted energy and Cl₂'s fitted energy.", "Our list of phases has no other structure of this formula, so none was compared.", "r²SCAN+U+rVV10 can choose the wrong magnetic order, or give one to a crystal that really has none."], "caution": "Some of these results are doubtful; see the notes after them.", "values": {"formation_energy_eV_per_atom": -1.216, "energy_above_hull_meV_per_atom": 71, "band_gap_eV": 0.0, "states_at_fermi_level_per_eV_per_atom": 0.39, "unenhanced_sommerfeld_coefficient_mJ_per_K2_per_mol_of_atoms": 0.91, "density_g_per_cm3": 3.37, "volume_Å3_per_atom": 30.33, "magnetic_order": "antiferromagnetic", "kind_of_order_is_decided_in_this_method": true, "net_moment_μB_per_formula_unit": 0.0, "dimensions_of_bonding": 3, "is_polar": false, "nearest_neighbours_Å": {"Mn–Cl": 2.5, "Ag–Cl": 2.55, "Cs–Cl": 3.44}, "neighbours": {"Cs": "6 Cl (2 at 3.44, 2 at 3.45 and 2 at 3.49 Å)", "Ag": "6 Cl at 2.55 to 2.97 Å [AgCl₆ octahedron, uneven bonds, angles 81 to 95°]", "Mn": "6 Cl (2 at 2.50, 2 at 2.52 and 2 at 2.59 Å) [MnCl₆ octahedron]", "Cl1": "1 Mn at 2.52 Å, 2 Ag at 2.58 and 2.87 Å and 1 Cs at 3.49 Å", "Cl2": "1 Mn at 2.50 Å, 2 Ag at 2.55 and 2.97 Å and 1 Cs at 3.44 Å", "Cl3": "2 Ag at 2.59 and 2.60 Å, 1 Mn at 2.59 Å and 1 Cs at 3.45 Å"}, "shortest_distances_of_other_pairs_Å": {"Ag–Mn": 3.63, "Ag–Ag": 3.71}, "lowest_mixture_of_other_formulas": [{"formula": "Ag5Cl6", "space_group": "C2/m", "share_of_atoms": 0.275, "formation_energy_eV_per_atom": -0.605, "structure_is_from": "Alexandria"}, {"formula": "CsAgCl3", "space_group": "I4/mmm", "share_of_atoms": 0.25, "formation_energy_eV_per_atom": -1.346, "structure_is_from": "the Materials Project"}, {"formula": "Cs2AgMnCl6", "space_group": "Fm-3m", "share_of_atoms": 0.25, "formation_energy_eV_per_atom": -1.665, "structure_is_from": "Alexandria"}, {"formula": "MnCl2", "space_group": "R-3m", "share_of_atoms": 0.225, "formation_energy_eV_per_atom": -1.635, "structure_is_from": "the Materials Project"}], "energy_above_that_mixture_meV_per_atom": 71}, "structure": {"cell": {"a": 6.514, "b": 6.456, "c": 8.947, "alpha": 87.29, "beta": 66.58, "gamma": 62.94}, "sites": [["Cs", "1a", 0, 0, 0], ["Ag", "2i", 0.3353, 0.8211, 0.4974], ["Mn", "1g", 0, 0.5, 0.5], ["Cl", "2i", 0.1711, 0.5683, 0.6901], ["Cl", "2i", 0.1526, 0.7487, 0.3134], ["Cl", "2i", 0.4351, 0.132, 0.3363]], "relaxed_in": "r²SCAN+U+rVV10 (U = 1.7 eV on Mn)", "before_relaxation": {"source": "a calculated one from the Alexandria database", "space_group": "P-1", "cell": {"a": 6.717, "b": 6.992, "c": 8.014, "alpha": 89.48, "beta": 70.03, "gamma": 65.36}, "sites": [["Cs", "1a", 0, 0, 0], ["Ag", "2i", 0.4314, 0.8097, 0.4339], ["Mn", "1g", 0, 0.5, 0.5], ["Cl", "2i", 0.1345, 0.5238, 0.7233], ["Cl", "2i", 0.1455, 0.7251, 0.3487], ["Cl", "2i", 0.4227, 0.1613, 0.3081]]}}, "notes_on_the_results": {"notes": ["The states at the Fermi level are averaged over about 0.1 eV. Its bands overlap so little that this average may be what gives it most of them, so they and the Sommerfeld coefficient are only rough.", "The crystal's relaxation moved far from the starting structure.", "Through its 6 Cl, Ag shares edges with 3 Ag and 3 Mn. Through its 6 Cl, Mn shares edges with 6 Ag. That count leaves out Cs.", "Occupations of the d shells' natural orbitals, out of 1 for each spin, with U = 1.7 eV on Mn: Mn, majority 1.00 × 3, 0.99 × 2 and minority 0.10, 0.09, 0.02 × 3.", "The electrons with a U may settle in several states, and this is the lowest that a search found in this cell.", "Any gap is under 0.05 eV, as the valence and conduction bands touch or nearly do. They are at most 0.03 eV apart.", "The crystal comes out as a metal with its U, which suits insulators: a U favours moments, and an order of charges or orbitals that would open a gap can be missed."]}, "run_times": {"relaxation_and_ground_state": ["The learned potential PET-OMat, first guess at the structure, which DFT may not use (10 atoms): 12 s on 4 vCPUs (AMD EPYC).", "r²SCAN+U+rVV10 single point, 36 runs (spin-polarised): from 4 s (20 atoms, 12 k-points, light settings) to 69 s (10 atoms, 320 k-points) on 16 vCPUs, summing to 12 min.", "r²SCAN+U+rVV10 search for the lowest filling of the orbitals (10 atoms, 12 k-points, spin-polarised, light settings): 34 s on 4 vCPUs (Intel Xeon).", "r²SCAN+U+rVV10 search for the lowest filling of the orbitals (20 atoms, 8 k-points, spin-polarised, light settings): 35 s on 16 vCPUs (Intel Xeon).", "r²SCAN+U+rVV10 relaxation, 4 runs (spin-polarised): from 24 s (20 atoms, 36 k-points, 2 steps) to 73 s (20 atoms, 36 k-points, 11 steps) on 16 vCPUs (Intel Xeon), summing to 3.2 min.", "r²SCAN+U+rVV10 single point with band energies (20 atoms, 160 k-points, bands at 224 k-points, spin-polarised): 2.5 min on 16 vCPUs (Intel Xeon).", "Together these used 4.9 vCPU-hours."]}}